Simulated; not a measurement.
{"formula": "EuAl2As2O7", "space_group": "R32", "property": "magnetic ground state among collinear orders", "method": {"name": "r²SCAN", "program": "dft", "known_error": "On compounds whose moments are Eu's in our tests, it told rightly whether a magnet has a net moment or is an antiferromagnet in 40 of 65, gave a net moment to 25 of the 51 antiferromagnets, and gave moments to all 6 that have no magnetic order. Its competing phases and elements may have used any of our builds. Put on one zero, their energies agreed within 0.13 meV per atom in nine of ten, but about one magnetic run in fifty ended in another state."}, "notes": ["The moments are spins alone, and a site's is that within a sphere whose radius is about 0.4 of its atom's shortest bond.", "r²SCAN can make the volume of a compound of divalent Eu 5% too small.", "r²SCAN puts europium's filled 4f states too high, so the real gap may be much wider than r²SCAN's."], "caution": "Some of these results are doubtful; see the notes after them.", "structure": {"cell": {"a": 5.196, "c": 23.513}, "sites": [["Eu", "3a", 0, 0, 0], ["Al", "6c", 0, 0, 0.428], ["As", "6c", 0, 0, 0.2285], ["O", "3b", 0, 0, 0.5], ["O", "18f", 0.0124, 0.4038, 0.9337]], "relaxed_in": "r²SCAN", "starting_structure": "a calculated one from the Open Quantum Materials Database"}, "values": {"magnetic_order": "ferromagnetic", "kind_of_order_is_decided_in_this_method": false, "net_moment_μB_per_formula_unit": 7.0, "magnetisation_T": 0.45, "site_moments_μB": {"Eu": 6.8}, "list_of_orders": [{"order": "parallel spins", "energy_meV_per_magnetic_atom": 0}, {"order": "spins opposed in none of the Eu–Eu pairs at 5.20 Å and all at 8.39 Å", "energy_meV_per_magnetic_atom": 0.0}, {"order": "spins opposed in 2/3 of the Eu–Eu pairs at 5.20 Å and 2/3 at 8.39 Å", "energy_meV_per_magnetic_atom": 0.5}, {"order": "spins opposed in 2/3 of the Eu–Eu pairs at 5.20 Å and 1/3 at 8.39 Å", "energy_meV_per_magnetic_atom": 0.6}]}, "ground_state": {"method": "r²SCAN", "program": "dft", "energy_above_hull_meV_per_atom": 40}, "notes_on_the_results": {"notes": ["By their coarse meshes of k-points, the list's energies can be several meV off.", "The lowest orders that were compared lie within 1 meV per magnetic atom of each other, so in this method the crystal would order only below about 10 K, if at all, unless other pairs of spins couple more strongly.", "The magnetic order is undecided, since the lowest states are too close to rank with confidence. One of them has opposed spins and no net moment, and the values are for another.", "This is the lowest state found from four collinear starts. The list's distances and energies, per Eu, are from rougher runs with fewer k-points, on the structure relaxed from parallel spins. With the full k-points, and relaxed only where that promised a gain, the best other state lies within 0.1 meV per Eu of it."]}}